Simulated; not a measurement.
{"material": "amorphous Si₀.₇Al₀.₃O₁.₈₅ on monolayer MoTe₂", "family": "amorphous insulators on monolayer channels", "design": {"channel": "MoTe2", "host": "Si", "guest": "Al", "share": 0.3, "nitrogen": 0}, "what": "one cell of amorphous Si₀.₇Al₀.₃O₁.₈₅", "formula": "Al12O74Si28", "method": "Quenched from the melt with the learned potential PET-MAD, which also gave the vibrations, and relaxed with its cell in r²SCAN (our DFT code). The gap with vibrations is from one snapshot, so its difference from the gap at rest is noisy. A gap is at Γ. It passes over one filled level for every 20 anions, and up to as many empty ones that are spread over fewer than ten atoms. The optical permittivity is from r²SCAN in VASP.", "check_against_measurements": {"summary": "This method failed its check, against 20 barriers for holes by photoemission on MoS₂ and WS₂ of one or more layers. A change of insulator was 1.31 eV off (root mean square), where 0.5 was allowed and predicting no change gives 1.28. The values were 1.0 eV off, and the worst, one each of TiO₂ and ZnO, 2.5 eV. Three changes of channel on silica were 0.95 eV off, against 0.57. Six conduction edges by internal photoemission were from 0.4 eV too low to 1.4 eV too high. These figures are from before hydrogen was tethered to the anions in the melt. The channel's gap, which the barrier for electrons subtracts, is unchecked, as are the density, the permittivity and the bonds.", "properties": {}}, "caveats": ["By our own rule, a cell is partly crystallised if its cations' strongest Bragg peak is over half a perfect crystal's. Glassy ones have 0.15 to 0.4 of it, and some lie between.", "The hybrid's gaps of these glasses can miss those of real films by about 2 eV either way. Silica's is 9.9 eV against a measured 8.9 (Afanas'ev and Stesmans, 2000)."], "quench_ps": 13.8, "partly_crystallised": false, "density_g_cm3": 2.361, "optical_permittivity_zz": 2.258, "gap_ev": {"r2scan": 4.756, "hse06": 5.839, "dielectric_dependent_pbe0": 8.582, "dielectric_dependent_pbe0_with_vibrations": 8.791}, "cations": {"Al": {"anions_around": 4.25, "median_bond_angstrom": 1.794}, "Si": {"anions_around": 4.0, "median_bond_angstrom": 1.621}}, "largest_force_left_ev_angstrom": 0.025, "structure_from_learned_potential": {"lattice_angstrom": [[11.76, 0.0, 0.0], [0.0, 11.76, 0.0], [0.0, 0.0, 11.76]], "sites_fractional": [["Si", 0.7455, 0.439, 0.7988], ["Al", 0.8189, 0.6504, 0.1421], ["Al", 0.8566, 0.5402, 0.5773], ["Al", 0.2756, 0.7779, 0.5769], ["Si", 0.5851, 0.8312, 0.9053], ["O", 0.3448, 0.498, 0.4179], ["O", 0.8754, 0.3298, 0.2835], ["O", 0.6846, 0.0608, 0.9214], ["Si", 0.9521, 0.4192, 0.2002], ["O", 0.2273, 0.469, 0.8437], ["O", 0.2646, 0.7833, 0.4241], ["O", 0.2634, 0.9387, 0.5697], ["Si", 0.3973, 0.4516, 0.0809], ["O", 0.1614, 0.8751, 0.2797], ["O", 0.0056, 0.2353, 0.8742], ["O", 0.951, 0.656, 0.5786], ["O", 0.2165, 0.658, 0.228], ["O", 0.5154, 0.6044, 0.3309], ["O", 0.345, 0.6406, 0.5993], ["Al", 0.238, 0.6398, 0.0862], ["O", 0.0579, 0.7018, 0.3796], ["Si", 0.5344, 0.5654, 0.8926], ["Al", 0.2098, 0.9351, 0.424], ["Si", 0.6961, 0.144, 0.0298], ["O", 0.9972, 0.814, 0.8715], ["O", 0.2735, 0.5013, 0.0681], ["Si", 0.081, 0.6284, 0.6292], ["O", 0.898, 0.697, 0.0277], ["O", 0.3774, 0.1646, 0.1622], ["Al", 0.3988, 0.6823, 0.747], ["O", 0.063, 0.9263, 0.4665], ["Si", 0.1751, 0.5933, 0.8481], ["Si", 0.9522, 0.1907, 0.568], ["O", 0.9667, 0.9767, 0.2526], ["O", 0.9826, 0.37, 0.079], ["O", 0.4852, 0.8833, 0.9808], ["O", 0.4672, 0.9879, 0.5221], ["Si", 0.4432, 0.055, 0.4028], ["O", 0.8458, 0.248, 0.6356], ["Si", 0.4206, 0.8272, 0.0913], ["O", 0.6817, 0.104, 0.7005], ["Si", 0.0781, 0.9389, 0.182], ["O", 0.6136, 0.9039, 0.7904], ["Si", 0.0159, 0.7499, 0.9916], ["Si", 0.2942, 0.5182, 0.544], ["O", 0.3966, 0.277, 0.7859], ["O", 0.5299, 0.706, 0.8532], ["O", 0.5329, 0.0122, 0.3056], ["O", 0.153, 0.0475, 0.1509], ["Si", 0.4371, 0.2017, 0.0461], ["Si", 0.6582, 0.0625, 0.2753], ["O", 0.663, 0.7603, 0.3535], ["O", 0.1551, 0.5419, 0.5521], ["O", 0.7753, 0.52, 0.6905], ["O", 0.6592, 0.1922, 0.3198], ["O", 0.0663, 0.595, 0.7601], ["Si", 0.1742, 0.739, 0.3228], ["O", 0.3919, 0.0543, 0.7285], ["O", 0.8771, 0.4586, 0.4652], ["O", 0.6946, 0.819, 0.9854], ["O", 0.8908, 0.9609, 0.0017], ["O", 0.3973, 0.8254, 0.6746], ["O", 0.6454, 0.2514, 0.5372], ["O", 0.7044, 0.0405, 0.1397], ["O", 0.8017, 0.2238, 0.023], ["O", 0.4312, 0.4356, 0.213], ["O", 0.3261, 0.4171, 0.6242], ["O", 0.1211, 0.649, 0.9741], ["Si", 0.5812, 0.2596, 0.4172], ["Si", 0.9543, 0.3714, 0.3915], ["Si", 0.3468, 0.1551, 0.8161], ["O", 0.3107, 0.0326, 0.3567], ["O", 0.0681, 0.8342, 0.0899], ["O", 0.3403, 0.7311, 0.0403], ["O", 0.0468, 0.1576, 0.6612], ["O", 0.0494, 0.4278, 0.3057], ["O", 0.3546, 0.924, 0.1545], ["Al", 0.7788, 0.9021, 0.0752], ["Si", 0.7705, 0.8401, 0.3316], ["Si", 0.3872, 0.9604, 0.6323], ["Si", 0.4579, 0.4803, 0.339], ["O", 0.8714, 0.8383, 0.4282], ["O", 0.265, 0.6888, 0.8087], ["O", 0.6769, 0.3273, 0.7496], ["O", 0.85, 0.4085, 0.876], ["O", 0.5753, 0.1983, 0.0605], ["O", 0.444, 0.5336, 0.7901], ["O", 0.8077, 0.812, 0.1989], ["O", 0.6774, 0.625, 0.1705], ["O", 0.4624, 0.1885, 0.4238], ["O", 0.126, 0.7569, 0.6042], ["Si", 0.7057, 0.0087, 0.7957], ["Al", 0.3435, 0.4115, 0.7695], ["Al", 0.2948, 0.0487, 0.1918], ["Si", 0.7111, 0.2323, 0.6561], ["O", 0.6571, 0.5151, 0.8742], ["O", 0.2106, 0.1567, 0.8109], ["O", 0.8952, 0.5429, 0.1975], ["O", 0.5146, 0.7761, 0.1812], ["O", 0.5494, 0.39, 0.3919], ["O", 0.4888, 0.5373, 0.0168], ["O", 0.9024, 0.0904, 0.4903], ["Al", 0.9143, 0.3075, 0.9641], ["Al", 0.0058, 0.7835, 0.4893], ["O", 0.7473, 0.978, 0.3407], ["O", 0.0416, 0.0201, 0.8357], ["Al", 0.939, 0.9853, 0.3985], ["Si", 0.939, 0.9411, 0.8738], ["Si", 0.0739, 0.1489, 0.798], ["Si", 0.5907, 0.6882, 0.2532], ["O", 0.0081, 0.2828, 0.4813], ["O", 0.8328, 0.9563, 0.7845], ["O", 0.4074, 0.3322, 0.0158], ["O", 0.3944, 0.1215, 0.9419]]}, "structure_after_r2scan": {"lattice_angstrom": [[11.791, 0.019, -0.018], [0.019, 11.768, -0.148], [-0.018, -0.148, 11.63]], "sites_fractional": [["Si", 0.7468, 0.4406, 0.8051], ["Al", 0.8208, 0.6498, 0.1433], ["Al", 0.8579, 0.5429, 0.5868], ["Al", 0.2764, 0.7767, 0.5737], ["Si", 0.5864, 0.8318, 0.9022], ["O", 0.3436, 0.4992, 0.409], ["O", 0.8741, 0.3352, 0.291], ["O", 0.6827, 0.0649, 0.9214], ["Si", 0.9509, 0.4255, 0.2112], ["O", 0.2282, 0.4668, 0.8345], ["O", 0.2649, 0.7825, 0.4201], ["O", 0.2639, 0.9372, 0.5698], ["Si", 0.397, 0.4541, 0.0752], ["O", 0.1617, 0.8749, 0.2768], ["O", 0.0051, 0.2315, 0.8848], ["O", 0.9507, 0.6587, 0.5762], ["O", 0.2131, 0.6554, 0.2228], ["O", 0.5193, 0.6037, 0.3298], ["O", 0.3453, 0.6388, 0.5941], ["Al", 0.2372, 0.6405, 0.0799], ["O", 0.057, 0.7039, 0.3763], ["Si", 0.5341, 0.567, 0.8901], ["Al", 0.2106, 0.9355, 0.4229], ["Si", 0.695, 0.1464, 0.0338], ["O", 0.9903, 0.8104, 0.869], ["O", 0.273, 0.5018, 0.0604], ["Si", 0.0818, 0.6285, 0.6225], ["O", 0.9003, 0.6863, 0.0258], ["O", 0.3724, 0.1716, 0.1632], ["Al", 0.4001, 0.6803, 0.7419], ["O", 0.0643, 0.9272, 0.4668], ["Si", 0.1763, 0.5912, 0.8409], ["Si", 0.951, 0.1862, 0.5729], ["O", 0.9674, 0.9785, 0.2529], ["O", 0.9797, 0.3771, 0.0868], ["O", 0.486, 0.8824, 0.9794], ["O", 0.4672, 0.9853, 0.5206], ["Si", 0.4424, 0.0549, 0.4035], ["O", 0.8463, 0.2494, 0.6393], ["Si", 0.4203, 0.8291, 0.0902], ["O", 0.6822, 0.1051, 0.6991], ["Si", 0.0775, 0.9388, 0.1802], ["O", 0.6145, 0.9045, 0.7876], ["Si", 0.0134, 0.7455, 0.9878], ["Si", 0.294, 0.5166, 0.537], ["O", 0.3939, 0.2741, 0.7793], ["O", 0.5314, 0.7058, 0.8487], ["O", 0.532, 0.0129, 0.3042], ["O", 0.1528, 0.0454, 0.148], ["Si", 0.4372, 0.2048, 0.0484], ["Si", 0.6569, 0.0627, 0.2768], ["O", 0.6627, 0.762, 0.3524], ["O", 0.1557, 0.5407, 0.5443], ["O", 0.7753, 0.5236, 0.6988], ["O", 0.6582, 0.1928, 0.3222], ["O", 0.0668, 0.5931, 0.7532], ["Si", 0.1726, 0.739, 0.3189], ["O", 0.3923, 0.0517, 0.73], ["O", 0.8901, 0.4489, 0.4861], ["O", 0.6959, 0.8204, 0.9825], ["O", 0.8897, 0.9611, 0.0039], ["O", 0.3989, 0.8232, 0.6717], ["O", 0.6451, 0.2572, 0.5404], ["O", 0.704, 0.0409, 0.1401], ["O", 0.8001, 0.2262, 0.0295], ["O", 0.4327, 0.437, 0.2071], ["O", 0.3282, 0.4152, 0.6144], ["O", 0.1211, 0.648, 0.9674], ["Si", 0.5793, 0.261, 0.4201], ["Si", 0.9594, 0.3654, 0.3996], ["Si", 0.3462, 0.1545, 0.8168], ["O", 0.3098, 0.0343, 0.3576], ["O", 0.0651, 0.832, 0.0872], ["O", 0.3358, 0.7358, 0.0384], ["O", 0.0448, 0.1549, 0.6678], ["O", 0.0512, 0.426, 0.3152], ["O", 0.3595, 0.9304, 0.1546], ["Al", 0.7779, 0.9038, 0.0761], ["Si", 0.7695, 0.8414, 0.3315], ["Si", 0.3882, 0.9576, 0.6316], ["Si", 0.4593, 0.4811, 0.3351], ["O", 0.872, 0.8399, 0.4268], ["O", 0.2663, 0.6859, 0.804], ["O", 0.6772, 0.3288, 0.7552], ["O", 0.8513, 0.4089, 0.8818], ["O", 0.5743, 0.1991, 0.0688], ["O", 0.446, 0.5317, 0.7847], ["O", 0.8077, 0.8125, 0.1971], ["O", 0.6786, 0.6257, 0.1656], ["O", 0.4624, 0.1882, 0.4286], ["O", 0.1278, 0.7563, 0.6017], ["Si", 0.705, 0.0106, 0.7945], ["Al", 0.3453, 0.4092, 0.7611], ["Al", 0.2936, 0.0532, 0.1908], ["Si", 0.7118, 0.2338, 0.6586], ["O", 0.6573, 0.5164, 0.8812], ["O", 0.2101, 0.1543, 0.8169], ["O", 0.896, 0.5506, 0.214], ["O", 0.5122, 0.7738, 0.1796], ["O", 0.5464, 0.3898, 0.3913], ["O", 0.4848, 0.5431, 0.0142], ["O", 0.8967, 0.0837, 0.4984], ["Al", 0.9126, 0.3088, 0.9717], ["Al", 0.0055, 0.7858, 0.4888], ["O", 0.7453, 0.9785, 0.3418], ["O", 0.0425, 0.0165, 0.8402], ["Al", 0.9401, 0.9846, 0.4001], ["Si", 0.9376, 0.94, 0.8748], ["Si", 0.0737, 0.1456, 0.8052], ["Si", 0.591, 0.6878, 0.2504], ["O", 0.0113, 0.2677, 0.4796], ["O", 0.8326, 0.959, 0.7843], ["O", 0.4114, 0.3334, 0.0102], ["O", 0.3978, 0.1229, 0.9416]]}, "run_times": ["r²SCAN and HSE06 on the channel in our DFT code, 2 runs (3 to 12 atoms): 17 to 235 s each on 16 vCPUs (AMD EPYC, Intel Xeon).", "melt, quench and vibrations of the glass with PET-MAD, 6 runs (114 atoms): 998 to 3,211 s each on 4 vCPUs (AMD EPYC, Intel Xeon).", "r²SCAN relaxation of the glass in our DFT code, 6 runs (114 atoms): 89 to 119 s each on 16 vCPUs (AMD EPYC).", "levels of the glass in our DFT code, once with HSE06 and twice with dielectric-dependent PBE0, 6 runs (114 atoms): 182 to 553 s each on 16 vCPUs (AMD EPYC).", "melt and quench of the film with PET-MAD, 16 runs (166 atoms): 1,006 to 2,527 s each on 4 vCPUs (AMD EPYC, Intel Xeon).", "relaxation of the sheet on the film with PET-MAD and D3, 16 runs (202 atoms): 273 to 831 s each on 4 vCPUs (AMD EPYC, Intel Xeon).", "r²SCAN+rVV10 relaxation of the stack in our DFT code, 16 runs (202 atoms): 99 to 163 s each on 16 vCPUs (AMD EPYC, Intel Xeon)."]}